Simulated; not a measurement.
{"formula": "Bi4InSe7", "space_group": "P-3m1", "property": "electron–phonon coupling and superconductivity", "method": {"name": "Harmonic phonons and their coupling to the electrons by linear response in PBEsol, with spin–orbit coupling, and then the isotropic Eliashberg equations, with an assumed μ* of 0.13, the conventional value (arXiv:cond-mat/9604124), which we take at the phonons' root mean square energy", "program": "dft", "known_error": "In our tests on 11 heavy superconductors it gave 0.4 to 3.4 times the measured transition temperatures, and typically 0.8 times."}, "notes": ["The mesh of phonons stands for a supercell 17 Å wide. The electrons' smearing of 0.4 eV, with which the phonons were calculated, can hide a weak charge-density wave. For the sums over the Fermi surface, the phonons and their coupling were interpolated onto a much denser mesh.", "Our own script gets the gap at 0 K, which is Δ and not 2Δ, from the isotropic transition by Mitrović's fit, the coherence length from that gap, and the penetration depth from λ and the plasma energy, as means over directions for a crystal without defects.", "It's in PBEsol since we don't run r²SCAN's linear response with spin–orbit coupling."], "caution": "Some of these results are doubtful; see the notes after them.", "values": {"electron_phonon_coupling_lambda": 3.18, "lambda_by_the_element_that_moves": {"Bi": 1.36, "In": 0.32, "Se": 1.5}, "three_lowest_branches_share_of_lambda_percent": 17, "most_strongly_coupled_share_of_the_zone_that_gives_half_of_lambda_percent": 34, "superconducting_temperature_K": 18, "superconducting_temperature_at_other_mu_star_K": {"0.10": 20, "0.16": 17}, "superconducting_temperature_anisotropic_K": 19, "superconducting_temperature_by_mcmillans_formula_K": 14, "superconducting_temperature_by_allen_and_dynes_formula_K": 18, "superconducting_gap_meV": 4.2, "gap_spread_percent": 47, "london_penetration_depth_nm": 210, "coherence_length_nm": 2.8, "sommerfeld_coefficient_with_phonon_enhancement_mJ_per_K2_per_mol_of_formula_units": 86, "states_of_both_spins_at_fermi_level_per_eV_per_atom": 0.73, "plasma_energy_eV": 1.9, "root_mean_square_fermi_speed_1e6_m_per_s": 0.23, "coupling_weighted_logarithmic_mean_phonon_energy_meV": 6.7, "coupling_weighted_root_mean_square_phonon_energy_meV": 8.1, "lambda_times_mean_square_phonon_energy_meV2": 210, "phonon_energy_below_which_half_of_lambda_lies_meV": 6.8, "highest_phonon_energy_meV": 21}, "structure": {"cell": {"a": 4.148, "c": 22.835}, "sites": [["Bi", "2d", "1/3", "2/3", 0.1587], ["Bi", "2d", "1/3", "2/3", 0.4155], ["In", "1a", 0, 0, 0], ["Se", "1b", 0, 0, 0.5], ["Se", "2c", 0, 0, 0.2257], ["Se", "2d", "1/3", "2/3", 0.6525], ["Se", "2d", "1/3", "2/3", 0.929]], "relaxed_in": "r²SCAN+rVV10", "starting_structure": "a calculated one from the Alexandria database"}, "ground_state": {"method": "r²SCAN+rVV10", "program": "dft", "energy_above_hull_meV_per_atom": 39, "magnetic_order": "none"}, "notes_on_the_results": {"notes": ["A separate calculation in r²SCAN, without spin–orbit coupling, found an imaginary harmonic phonon, of 7.1i meV. So the crystal may distort, or its softest phonons may depend much on the method or the meshes, and these values may be well off.", "The values aren't for the structure given, but for the one to which it relaxes again in PBEsol without dispersion forces or spin–orbit coupling, where its volume is 2.9% smaller, its cell's proportions change by 2% and its atoms move by up to 0.11 Å.", "The density of states is averaged over much less than 0.1 eV, and a mean over that range differs from it.", "The anisotropic transition temperature is from equations that let the gap vary over the Fermi surface, and follow the density of states away from the Fermi level. At a quarter of that temperature, the middle 90% of the states at the Fermi level have gaps of 2.95 to 5.11 meV, a spread of 47% of their mean. Those gaps fall into two groups, with about 10% of the states near 2.95 and the rest near 4.88 meV.", "The isotropic gap and coherence length may be far off in a crystal with two groups of gaps.", "With an eighth of the points on the mesh for the Fermi surface, λ comes out within 1%, and the transition 0.1 K higher. The full mesh's density of states is within 3% of the converged one. There were 2 runs, in which the phonons' mesh, the k-points and the Fermi surface's mesh stood for supercells of the following widths. At 12, 37 and 99 Å, the softest phonons depended much on their interpolation, and λ was 3.21. The run at 17, 33 and 99 Å gave this result. Since another run had very soft or imaginary phonons, the crystal may be nearly unstable, and the result is rougher than usual. At q = (0, 0, 0.5) and q = (0.5, 0, 0.5) in the reciprocal axes of the cell that is given, where a distortion would double the primitive cell, the phonons are merely interpolated, so an instability there could be missed. Correcting the interpolated phonons on a finer mesh of k-points moves λ by an estimated 28%, so it is rougher than usual.", "Its λ is over 1.3, and one so large is often overstated. In our test, three compounds with one got about two to three times the λ that measurements give. The Fermi level lies on a narrow peak, where the density of states is 107% above its mean over about 0.2 eV either way. The smeared phonons don't feel that peak, and scattering would wash it out, so λ may be too high."]}, "run_times": {"this_property": ["PBEsol single point (12 atoms, 36 k-points): 11 s on 4 vCPUs (Intel Xeon).", "PBEsol relaxation, 2 runs (12 atoms): 8 s (288 k-points, 5 steps) and 18 s (144 k-points, 7 steps) on 16 vCPUs.", "PBEsol+SOC DFPT electron–phonon coupling with its ground state, Boltzmann resistivity and Eliashberg equations, 2 runs (12 atoms): 96 min (128 k-points, 16-point q-mesh, 3,456-point fine k- and q-mesh) and 4.3 h (243 k-points, 9-point q-mesh, 4,608-point fine k- and q-mesh) on 60 vCPUs (Intel Xeon).", "Together these used 355 vCPU-hours."]}}